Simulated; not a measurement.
{"material": "amorphous SiO₂/largely crystalline HfO₂ with an oxide layer of 75% Sr and 25% In", "family": "dipole layers between amorphous silica and largely crystalline hafnia", "design": {"dopant": "Sr", "codopant": "In", "share": 25}, "added_cations_1e14_per_cm2": {"In": 1.81, "Sr": 5.44}, "method": "Learned potentials made this structure. NEP89 quenched the two films, and PET-MAD relaxed them, and then, with every mass set to 25 u, melted the middle of the stack at 5000 K, held it at 3200 K for 4.5 ps, cooled it to 1400 K in 9 ps and then to 100 K, and relaxed it. r²SCAN at 500 eV (PAW, Γ point, dipole correction) then relaxed it for up to 12 steps, towards 0.12 eV/Å. Atoms tagged 0 stayed where the potentials put them, and those tagged 2 moved as one body. The undoped stacks' and crystalline oxides' values were calculated beforehand in the DFT code, with the same PAW files. A threshold shift is the vacuum step of a blank, which is the same stack with a layer of HfO₂, less this stack's.", "check_against_measurements": "This method missed its check: for six elements, differences between mean shifts were 0.32 V off, where 0.25 was allowed and predicting no change gives 0.44. That supports a large change's direction, and not its size. The other quantities are unchecked. No measured shift was compared for In. Measured with Sr alone, in other stacks: the most negative of five caps of unknown dose (Kirsch et al., Applied Physics Letters, 2008), whose shifts were 0.25 to 0.6 V in size (Sivasubramani et al., VLSI Symposium 2007).", "limits": "There is no silicon channel, gate metal or fixed charge, and the layer was put at the interface by hand. The potentials have no explicit long-range electrostatics. PET-MAD's energies favour large dipoles more than r²SCAN's do, so it probably exaggerates differences between layers. The slab's free faces can set its gap. The melt's height is fixed by an assumed volume for each oxide, which the added thickness mostly repeats.", "note": "This is one small glass. Its step scatters from glass to glass by 0.6 to 1.2 V, depending on the layer, so only the mean of many is a prediction. A state's shares are as the DFT code divides it among the atoms, and another division would give other shares.", "zero_of_the_shifts": "The blank only adds HfO₂ to HfO₂, which should shift nothing, yet its vacuum step lies 0.26 ± 0.05 V from that of the stack with no layer, for an unknown cause. So the zero of these shifts is unsure by about that much, and those from the blank were mostly more negative than the measured ones.", "threshold_shift_of_all_cells_V": {"mean": -1.067, "standard_error": 0.08, "cells": 127, "mean_from_the_stack_with_no_layer": -0.805}, "r2SCAN": {"vacuum_step_hafnia_less_silica_eV": -0.058, "slab_gap_eV": 3.366, "highest_filled_state_shares": {"Si": 0.0, "O": 0.96, "Hf": 0.04, "Sr": 0.0, "In": 0.0}, "lowest_empty_state_shares": {"Si": 0.0, "O": 0.53, "Hf": 0.11, "Sr": 0.02, "In": 0.33}, "threshold_shift_V": -1.346, "largest_force_left_eV_per_angstrom": 0.086, "dopants": {"In": {"effective_coordination_number": 4.76, "oxygen_bond_angstrom": 2.156, "share_of_its_oxygens_on_Si": 0.3, "share_of_its_oxygens_on_Hf": 0.7}, "Sr": {"effective_coordination_number": 5.04, "oxygen_bond_angstrom": 2.532, "share_of_its_oxygens_on_Si": 0.39, "share_of_its_oxygens_on_Hf": 0.71}}, "Si_O_Si_bridges": 44, "oxygens_on_one_Si": 8, "O_O_bonds": 0}, "structure_from_the_learned_potentials": {"cell_angstrom": [10.5, 10.5, 29.0], "elements": "Si O Si O O Si Si O Si O O O O Si O Si O O O O Si O Si O O Si Si Si O O O O Si O O Si O O O Si O O O Si O Si O O O O O O O Si Si O O O O O O O Si Si Si O Si O O Si O O O Hf O O O Hf Hf O Hf O O O O O O O O O O Hf O O O Hf O O O Hf O O O O O Hf O O O Hf O Hf O Hf Hf O Hf O O O O O Hf Hf O Hf Hf O O O Hf O Hf Hf O O Hf O O O Hf O Hf Hf O Sr O O In Sr Sr In Sr O O O O O Sr O Sr", "tags": "00001100011011111111101000011110101011010100110101001100111000000000110012211121221212212221111111212211222122122122121112221111221221122122211111111111111111111", "positions_angstrom": [[4.75, 7.036, 8.624], [2.42, 5.132, 5.878], [0.911, 1.338, 6.143], [9.968, 1.146, 5.374], [8.329, 1.422, 12.125], [7.284, 5.598, 9.276], [4.015, 5.354, 6.256], [6.361, 6.863, 8.834], [9.177, 10.267, 5.807], [10.06, 7.351, 9.518], [5.044, 9.444, 10.786], [8.077, 5.046, 7.977], [2.183, 5.705, 12.374], [4.228, 0.375, 10.927], [6.137, 4.86, 10.23], [1.199, 6.894, 12.826], [2.818, 4.201, 10.393], [0.999, 6.516, 14.379], [4.48, 1.006, 9.424], [1.577, 8.966, 9.72], [1.759, 4.827, 9.319], [4.184, 5.686, 7.865], [1.475, 9.508, 11.283], [8.884, 2.545, 8.089], [4.571, 6.675, 5.468], [6.017, 2.934, 6.231], [1.333, 4.062, 6.472], [6.235, 8.854, 11.703], [1.872, 8.242, 12.302], [4.622, 5.037, 12.18], [2.685, 0.086, 11.274], [9.097, 10.41, 7.447], [5.09, 9.036, 14.626], [2.568, 8.235, 5.487], [2.811, 3.324, 13.084], [8.727, 3.839, 7.116], [7.645, 9.502, 11.203], [6.992, 1.191, 9.82], [7.56, 3.459, 6.026], [9.914, 6.112, 10.526], [10.188, 4.301, 6.478], [5.831, 9.268, 13.204], [1.618, 2.688, 5.637], [0.97, 7.788, 8.84], [1.878, 6.414, 8.924], [8.196, 0.528, 10.81], [4.386, 8.223, 7.564], [0.125, 10.043, 11.846], [6.209, 0.022, 7.483], [9.506, 0.671, 9.837], [0.701, 8.116, 7.305], [10.209, 9.089, 5.286], [10.275, 6.49, 12.071], [3.075, 4.435, 11.99], [6.171, 10.5, 5.853], [0.667, 1.459, 7.743], [0.287, 4.806, 10.072], [4.73, 1.324, 12.138], [4.228, 6.839, 10.155], [5.818, 1.536, 5.391], [7.659, 10.104, 5.277], [1.819, 3.884, 7.993], [4.148, 8.184, 5.941], [5.887, 1.155, 8.592], [1.2, 8.951, 6.001], [4.926, 4.071, 5.838], [9.696, 1.158, 8.333], [5.078, 9.391, 5.351], [6.246, 7.198, 11.715], [5.3, 6.037, 11.088], [1.77, 10.483, 6.013], [5.759, 2.565, 7.802], [3.726, 8.154, 14.748], [4.304, 2.612, 23.299], [0.304, 9.616, 21.711], [4.329, 7.905, 19.342], [2.084, 0.67, 14.593], [5.762, 9.705, 19.617], [6.97, 7.862, 22.196], [2.365, 9.896, 17.538], [4.307, 6.111, 23.298], [3.161, 0.863, 23.721], [9.449, 2.434, 15.124], [5.603, 7.861, 23.668], [0.604, 8.805, 15.462], [0.306, 6.114, 21.71], [5.554, 9.615, 21.712], [6.022, 2.454, 14.581], [0.351, 4.362, 23.665], [8.08, 2.612, 21.907], [8.082, 6.113, 21.905], [9.582, 3.166, 16.919], [1.76, 7.862, 20.061], [8.801, 8.183, 16.651], [4.292, 5.259, 18.62], [10.458, 6.95, 16.281], [0.648, 2.097, 17.808], [1.582, 0.83, 20.038], [8.41, 4.363, 23.718], [2.66, 6.39, 18.971], [5.552, 2.614, 21.712], [3.162, 7.863, 23.72], [0.102, 4.813, 16.436], [8.54, 1.529, 17.957], [0.301, 2.611, 21.708], [9.556, 2.611, 23.295], [3.16, 4.363, 23.723], [4.148, 0.269, 19.386], [5.602, 4.362, 23.668], [9.558, 9.612, 23.299], [6.893, 0.912, 20.081], [9.555, 6.111, 23.296], [0.354, 0.864, 23.668], [5.822, 6.213, 19.491], [1.719, 4.363, 22.195], [2.832, 9.614, 21.908], [2.52, 9.65, 19.436], [5.554, 6.112, 21.711], [6.299, 8.458, 15.511], [7.009, 7.94, 20.118], [1.697, 4.769, 19.808], [8.412, 0.864, 23.723], [4.306, 9.613, 23.297], [6.969, 0.863, 22.197], [9.766, 9.904, 19.057], [8.56, 8.421, 18.612], [7.206, 6.768, 16.025], [9.296, 3.413, 19.338], [2.829, 2.614, 21.91], [2.833, 6.112, 21.908], [7.185, 2.701, 19.015], [5.602, 0.864, 23.67], [1.719, 0.862, 22.193], [2.385, 9.534, 15.624], [1.967, 6.771, 17.18], [8.081, 9.613, 21.914], [1.721, 7.863, 22.194], [7.612, 3.833, 17.112], [8.412, 7.86, 23.722], [0.353, 7.864, 23.666], [6.968, 4.363, 22.194], [6.781, 4.471, 20.017], [5.748, 3.581, 16.151], [10.19, 1.344, 19.31], [7.022, 6.588, 17.973], [3.133, 2.481, 18.407], [4.638, 10.478, 15.248], [8.362, 5.725, 10.484], [10.143, 5.237, 19.765], [6.46, 2.882, 12.162], [10.105, 4.468, 13.982], [3.831, 1.804, 14.215], [3.201, 5.661, 15.314], [3.747, 3.279, 15.964], [8.828, 6.167, 15.097], [5.709, 5.496, 15.522], [9.881, 6.8, 18.501], [6.914, 9.532, 18.061], [7.032, 0.448, 16.224], [5.642, 2.317, 17.808], [10.228, 0.438, 13.897]]}, "structure_after_r2SCAN": {"cell_angstrom": [10.5, 10.5, 29.0], "elements": "Si O Si O O Si Si O Si O O O O Si O Si O O O O Si O Si O O Si Si Si O O O O Si O O Si O O O Si O O O Si O Si O O O O O O O Si Si O O O O O O O Si Si Si O Si O O Si O O O Hf O O O Hf Hf O Hf O O O O O O O O O O Hf O O O Hf O O O Hf O O O O O Hf O O O Hf O Hf O Hf Hf O Hf O O O O O Hf Hf O Hf Hf O O O Hf O Hf Hf O O Hf O O O Hf O Hf Hf O Sr O O In Sr Sr In Sr O O O O O Sr O Sr", "tags": "00001100011011111111101000011110101011010100110101001100111000000000110012211121221212212221111111212211222122122122121112221111221221122122211111111111111111111", "positions_angstrom": [[4.75, 7.036, 8.624], [2.42, 5.132, 5.878], [0.911, 1.338, 6.143], [9.968, 1.146, 5.374], [8.303, 1.334, 12.123], [7.29, 5.606, 9.28], [4.015, 5.354, 6.256], [6.361, 6.863, 8.834], [9.177, 10.267, 5.807], [10.041, 7.355, 9.464], [4.989, 9.492, 10.783], [8.077, 5.046, 7.977], [2.174, 5.798, 12.158], [4.199, 0.448, 10.897], [6.141, 4.882, 10.242], [1.267, 6.999, 12.725], [2.84, 4.18, 10.344], [1.139, 6.621, 14.273], [4.467, 1.021, 9.378], [1.572, 8.993, 9.677], [1.757, 4.831, 9.316], [4.184, 5.686, 7.865], [1.485, 9.57, 11.229], [8.884, 2.545, 8.089], [4.571, 6.675, 5.468], [6.017, 2.934, 6.231], [1.333, 4.062, 6.472], [6.218, 8.902, 11.649], [1.976, 8.334, 12.224], [4.605, 5.063, 12.174], [2.64, 0.2, 11.192], [9.097, 10.41, 7.447], [5.178, 9.205, 14.556], [2.568, 8.235, 5.487], [2.708, 3.424, 13.05], [8.727, 3.839, 7.116], [7.632, 9.455, 11.06], [6.997, 1.192, 9.802], [7.56, 3.459, 6.026], [9.917, 6.15, 10.512], [10.188, 4.301, 6.478], [5.93, 9.429, 13.133], [1.618, 2.688, 5.637], [0.97, 7.788, 8.84], [1.88, 6.419, 8.92], [8.196, 0.488, 10.78], [4.386, 8.223, 7.564], [0.109, 10.021, 11.805], [6.209, 0.022, 7.483], [9.515, 0.683, 9.833], [0.701, 8.116, 7.305], [10.209, 9.089, 5.286], [10.306, 6.616, 12.019], [3.056, 4.486, 11.936], [6.171, 10.5, 5.853], [0.667, 1.459, 7.743], [0.284, 4.828, 10.072], [4.708, 1.435, 12.07], [4.222, 6.852, 10.145], [5.818, 1.536, 5.391], [7.659, 10.104, 5.277], [1.819, 3.884, 7.993], [4.148, 8.184, 5.941], [5.887, 1.155, 8.592], [1.2, 8.951, 6.001], [4.926, 4.071, 5.838], [9.696, 1.158, 8.333], [5.078, 9.391, 5.351], [6.207, 7.245, 11.72], [5.294, 6.064, 11.091], [1.77, 10.483, 6.013], [5.759, 2.565, 7.802], [3.828, 8.304, 14.64], [4.398, 2.929, 23.117], [0.398, 9.933, 21.529], [4.433, 8.18, 19.188], [2.13, 0.803, 14.477], [5.854, 9.99, 19.431], [7.064, 8.179, 22.014], [2.398, 10.063, 17.382], [4.401, 6.428, 23.116], [3.255, 1.18, 23.539], [9.488, 2.585, 14.984], [5.697, 8.177, 23.486], [0.683, 8.951, 15.261], [0.4, 6.431, 21.528], [5.649, 9.932, 21.53], [6.077, 2.599, 14.483], [0.445, 4.679, 23.483], [8.174, 2.929, 21.725], [8.177, 6.429, 21.723], [9.663, 3.371, 16.765], [1.854, 8.156, 19.891], [8.888, 8.392, 16.447], [4.388, 5.549, 18.433], [10.539, 7.129, 16.133], [0.72, 2.297, 17.627], [1.677, 1.131, 19.854], [8.505, 4.679, 23.536], [2.762, 6.682, 18.834], [5.646, 2.93, 21.53], [3.256, 8.18, 23.538], [0.236, 4.98, 16.279], [8.599, 1.779, 17.801], [0.395, 2.928, 21.526], [9.65, 2.928, 23.113], [3.254, 4.68, 23.541], [4.243, 0.545, 19.152], [5.696, 4.678, 23.486], [9.653, 9.928, 23.117], [6.983, 1.196, 19.907], [9.649, 6.428, 23.114], [0.448, 1.18, 23.486], [5.915, 6.502, 19.323], [1.813, 4.679, 22.013], [2.926, 9.93, 21.726], [2.61, 9.944, 19.278], [5.649, 6.429, 21.529], [6.397, 8.636, 15.421], [7.114, 8.23, 19.932], [1.804, 5.045, 19.648], [8.507, 1.181, 23.541], [4.4, 9.929, 23.115], [7.063, 1.179, 22.015], [9.874, 10.124, 18.825], [8.633, 8.655, 18.403], [7.318, 6.935, 15.863], [9.4, 3.665, 19.131], [2.924, 2.93, 21.728], [2.927, 6.428, 21.726], [7.274, 2.98, 18.876], [5.696, 1.181, 23.488], [1.813, 1.178, 22.011], [2.459, 9.67, 15.488], [2.052, 7.015, 17.046], [8.175, 9.93, 21.732], [1.815, 8.179, 22.012], [7.697, 4.083, 16.921], [8.506, 8.176, 23.54], [0.447, 8.18, 23.484], [7.062, 4.679, 22.012], [6.898, 4.776, 19.841], [5.829, 3.793, 16.017], [10.264, 1.552, 19.127], [7.131, 6.842, 17.81], [3.2, 2.821, 18.331], [4.705, 10.643, 15.159], [8.369, 5.743, 10.485], [10.237, 5.484, 19.608], [6.535, 2.902, 12.113], [10.283, 4.563, 13.867], [3.849, 1.975, 14.179], [3.304, 5.863, 15.284], [3.819, 3.483, 15.837], [8.949, 6.314, 14.943], [5.802, 5.696, 15.349], [9.963, 7.022, 18.303], [7.014, 9.808, 17.877], [7.176, 0.682, 16.02], [5.7, 2.637, 17.714], [10.263, 0.504, 13.852]]}, "run_times": ["melt and quench of 2 cells with the learned potential PET-MAD, 64 runs (161 atoms): 3,834 to 8,552 s each on 4 vCPUs (AMD EPYC).", "r²SCAN relaxation, 128 runs (161 atoms): 103 to 1,333 s each on 16 vCPUs (AMD EPYC, Intel Xeon).", "HSE06 single point, 4 runs (161 atoms): 414 to 574 s each on 16 vCPUs (AMD EPYC)."]}